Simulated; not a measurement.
{"formula": "Rb4FeSe4", "space_group": "P4_2/nmc", "property": "Bader charges", "method": {"name": "r²SCAN+rVV10, with Bader's analysis of the density", "program": "our DFT code", "known_error": "In our tests on over 100 crystals, our DFT code's and VASP's mean charges of an element differed by 0.01 e in the median, and by about 0.3 e at most, in perchlorates, where our DFT code's match a calculation with all the electrons."}, "notes": ["A Bader charge is not an oxidation state: in a salt it's usually smaller, and in an alloy it also counts how the atoms share the space.", "Our own script averages the atoms' charges, and gives any maximum of the density on a bond between two like atoms of a non-metal or metalloid to those atoms.", "Electrons between the atoms, as in an electride, count as an atom's unless the density has a maximum there.", "The remaining notes are on the crystal's structure and ground state.", "r²SCAN+rVV10 can give a metal moments that are too large, or that the real one lacks, and can choose the wrong order."], "caution": "The crystal's structure or ground state is in some doubt; see the notes after the results.", "values": {"mean_charges_e": {"Rb": 0.79, "Fe": 0.97, "Se": -1.04}, "mean_basin_volumes_Å3": {"Rb": 30.4, "Fe": 12.2, "Se": 44.9}}, "structure": {"origin_choice": 2, "cell": {"a": 9.517, "c": 6.963}, "sites": [["Rb", "8g", 0.25, 0.0235, 0.591], ["Fe", "2a", 0.75, 0.25, 0.75], ["Se", "8g", 0.25, 0.5377, 0.0816]], "relaxed_in": "r²SCAN+rVV10", "starting_structure": "a calculated one from the Alexandria database"}, "ground_state": {"method": "r²SCAN+rVV10", "program": "our DFT code", "energy_above_hull_meV_per_atom": 70, "magnetic_order": "ferromagnetic"}, "notes_on_the_results": {"notes": ["The remaining notes are on the crystal's structure and ground state.", "The Fe ions lie on a symmetry axis and, by a rough count from the net moment, may have their d level partly filled. Uniform strains that split it led to no clearly lower state, but no run started from a Jahn–Teller distortion that alternates from ion to ion. So r²SCAN+rVV10 could have missed a gap that needs such a distortion, or an order of the orbitals or charges."]}, "run_times": {"this_property": ["Our DFT code, r²SCAN+rVV10 single point with Bader charges (18 atoms, 256 k-points, spin-polarised): 45 s on 16 vCPUs (AMD EPYC)."]}}